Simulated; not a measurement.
{"formula": "Na2B12H12", "space_group": "P2_1/c", "property": "large polarons", "method": {"name": "r²SCAN, by Fröhlich's model and Feynman's solution of it, from the band masses, the Born charges and the vibrations at Γ", "program": "dft", "known_error": "In our tests on six simple semiconductors and halides, the electrons' coupling lay within 20% of the value that follows from measurements in five (listed by Devreese, arXiv:cond-mat/0004497) and was half of it in CuCl (whose measured phonon we took from memory), and holes, edges of d or f bands and compounds of Pb, Bi or Po weren't tested."}, "notes": ["Masses are in electron masses, at the polar phonons' energy from each band edge, and α is the Fröhlich coupling. The model leaves out short-range forces, which can trap a carrier whatever its α.", "Here k is in the reciprocal vectors of the cell that is given.", "The remaining notes are on the crystal's structure and ground state.", "The gap in r²SCAN is typically 20 to 30% too narrow, by our tests."], "caution": "Some of these results are doubtful; see the notes after them.", "structure": {"cell": {"a": 7.05, "b": 10.478, "c": 9.389, "beta": 132.5}, "sites": [["Na", "4e", 0.1167, 0.1852, 0.4761], ["B", "4e", 0.2098, 0.0278, 0.7799], ["B", "4e", 0.2716, 0.0604, 0.9928], ["B", "4e", 0.2606, 0.6001, 0.4265], ["B", "4e", 0.4196, 0.1546, 0.933], ["B", "4e", 0.4005, 0.6051, 0.3249], ["B", "4e", 0.5012, 0.5515, 0.6712], ["H", "4e", 0.0008, 0.0478, 0.6244], ["H", "4e", 0.1071, 0.0993, 0.9871], ["H", "4e", 0.0906, 0.671, 0.3737], ["H", "4e", 0.3649, 0.2357, 0.3852], ["H", "4e", 0.3319, 0.6793, 0.2011], ["H", "4e", 0.4959, 0.5861, 0.79]], "relaxed_in": "r²SCAN", "starting_structure": "a measured one from the Crystallography Open Database"}, "values": {"electron_frohlich_coupling": 2.67, "electron_polaron_binding_meV": 66, "electron_polaron_mass_m_e": 0.94, "hole_frohlich_coupling": null, "hole_polaron_binding_meV": null, "hole_polaron_mass_m_e": null, "mean_longitudinal_polar_phonon_meV": 24}, "ground_state": {"method": "r²SCAN", "program": "dft", "energy_above_hull_meV_per_atom": 0, "magnetic_order": "none"}, "notes_on_the_results": {"notes": ["ε∞ is 2.69 and ε₀ is 4.44, and 1/ε∞ − 1/ε₀, as a mean over directions, is 0.144. The longitudinal polar modes that screen most lie between 13 and 24 meV.", "Electrons, at Γ: the conductivity mass is 0.55, and α uses ⟨√m⟩² = 0.55. Summed over the polar modes, α is 2.67, and with a mean phonon of 24 meV the length √(ħ/2mω) is 17.1 Å. The polaron is bound by 66.0 meV, and its mass is 0.94.", "Holes, at a point near k = (0.3, 0, −0.5): the conductivity mass is 3.7, and α uses ⟨√m⟩² = 4.7, over 2 bands. Summed over the polar modes, α is 7.68, and with a mean phonon of 24 meV the length √(ħ/2mω) is 5.9 Å. The polaron is bound by 218 meV, and its mass is 240. With the band's anisotropy, the coupling is taken to add to the polaron's mass as α = 9.02 would in a round band. The bands' mixing, which is left out, would make the polaron heavier. By direction and band, the masses run from about 1.3 to 20 or more, so one mass stands for them only roughly. The polaron's binding and mass are unsure, since so strongly coupled a carrier may well trap itself and hop, which a large polaron's model doesn't describe. None of these numbers for the holes counts as a value, since in r²SCAN another valley at a point near k = (0.17, 0.47, 0.05), or a flat stretch of the band, lies within 0.05 eV of their edge, and the model leaves that out.", "The lowest vibration at Γ, at 35 cm⁻¹, is too near zero to tell whether the crystal would distort.", "The remaining notes are on the crystal's structure and ground state.", "Learned potentials relaxed some other structures of this formula and put them higher, and DFT didn't calculate them, so one may still be lower."]}, "run_times": {"this_property": ["r²SCAN DFPT Γ-point phonons, permittivity and Born charges with their ground state (52 atoms, 24 k-points): 15 min on 16 vCPUs (AMD EPYC).", "r²SCAN single point with band energies, 4 runs (52 atoms, 24 k-points): from 8 s (bands at 15 k-points) to 22 s (bands at 196 k-points) on 16 vCPUs (AMD EPYC), summing to 64 s.", "Together these used 4.3 vCPU-hours."]}}